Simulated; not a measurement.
{"formula": "MgSe2O5", "space_group": "Pbcn", "property": "Bader charges", "method": {"name": "r²SCAN, with Bader's analysis of the density", "program": "our DFT code", "known_error": "In our tests on over 100 crystals, our DFT code's and VASP's mean charges of an element differed by 0.01 e in the median, and by about 0.3 e at most, in perchlorates, where our DFT code's match a calculation with all the electrons."}, "notes": ["Sites are numbered by element in the order of the structure's list, and are given only where an element's atoms differ by 0.05 e or more.", "A Bader charge is not an oxidation state: in a salt it's usually smaller, and in an alloy it also counts how the atoms share the space.", "Our own script averages the atoms' charges, and gives any maximum of the density on a bond between two like atoms of a non-metal or metalloid to those atoms.", "The remaining notes are on the crystal's structure and ground state.", "The gap in r²SCAN is typically 20 to 30% too narrow, by our tests."], "structure": {"cell": {"a": 6.825, "b": 10.39, "c": 6.044}, "sites": [["Mg", "4c", 0, 0.0601, 0.25], ["Se", "8d", 0.1329, 0.3456, 0.0304], ["O", "4c", 0, 0.4315, 0.25], ["O", "8d", 0.1576, 0.0679, 0.5477], ["O", "8d", 0.1912, 0.2086, 0.1572]], "relaxed_in": "r²SCAN", "starting_structure": "a calculated one from the Materials Project"}, "values": {"mean_charges_e": {"Mg": 1.78, "Se": 2.12, "O": -1.2}, "charges_of_unlike_sites_e": {"O1": -1.07, "O2": -1.27, "O3": -1.2}, "mean_basin_volumes_Å3": {"Mg": 4.8, "Se": 13.8, "O": 14.9}}, "ground_state": {"method": "r²SCAN", "program": "our DFT code", "energy_above_hull_meV_per_atom": 0, "magnetic_order": "none"}, "run_times": {"this_property": ["Our DFT code, r²SCAN single point with Bader charges (32 atoms, 90 k-points): 14 s on 16 vCPUs (AMD EPYC)."]}}